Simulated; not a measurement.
{"property": "XPS core-level shifts at a defect", "host": "diamond", "formula": "C", "space_group": "Fd-3m", "defect": "Mo on a site of C", "symbol": "Mo_C(+2)", "charge": 2, "series": ["Core-level shifts of the host's atoms around a guest on a site of C in diamond"], "method": "Every value is calculated by DFT, and not measured, in the plane-wave PAW program VASP 6.6.1. The cell has 216 sites, on a lattice from r²SCAN in our DFT code, with one mean-value k-point, a cutoff of 410 eV and the PAW files C and Mo_sv. The start is the lowest state of this charge in an earlier search of many sites, shapes and spins, in r²SCAN and HSE06. Its relaxation is in the meta-GGA r²SCAN, as a closed shell. That state's bonds, charges and core levels are used to choose at most three atoms, within 5.5 Å of the defect. On that structure, r²SCAN, the screened hybrid HSE06 and the GGA PBEsol give each one's binding energy as the difference of two total energies (ΔSCF), without and with a whole core hole. Its electron leaves the cell, the valence electrons relax, and the atoms and the other core electrons are held. The hole has no spin, and there is no spin–orbit coupling. Such an energy holds a constant of the PAW file, so only its shift is given, from a reference in the same supercell. Our own code aligns each cell with the perfect one by its far atoms' core levels, and takes out the potential of a charged defect's images, as Kumagai and Oba's point charges (Phys. Rev. B 89, 195205) in the crystal's calculated static permittivity. The warm-ups start from neutral atoms' density, which in a charged cell draws a harmless warning from VASP's mixer (BRMIX).", "definitions": "A positive shift is to a higher binding energy. It's that between two peaks of one sample, with one Fermi level, in the limit of few defects. A defect that moves the Fermi level also moves all the peaks together, which isn't counted. A charged defect's own potential is counted, with no screening by free carriers or by a nearby defect of the other sign. The initial-state part is from the Kohn–Sham core level in the ground state, and the screening part is the rest, which is negative where the electrons screen the hole better than at the reference. The final state is the one that an SCF with a closed shell reached, and there are no satellites, widths or intensities. Few atoms lie beside a dilute defect, so a shift doesn't show that its peak could be seen. A small v is a vacancy.", "lab_check": "This method missed its lab check, whose mark was a mean miss of 25%. On 36 shifts of a host's atom with one or two known bonds changed, r²SCAN's mean miss was 0.63 eV, or 56% of the measured shifts' mean size (59% in HSE06 and 52% in PBEsol). Of the 34 that were measured at 0.3 eV or more, it gave 33 the right sign and 1 almost no shift, but it gave the smaller shift of Si–H in silicon the wrong sign. All are lines of O, C, Si, Ge or As, so no metal's line was checked, and none was measured at a lone defect in a bulk crystal. They are of the same bond at a surface, at an interface or in a film, where its strain, screening and charge differ. Our shift was too large in 13 of the 14 where our defect was charged (mostly O–H), and too small in 15 of the 22 where it was neutral. On 6 shifts between two forms of a guest, mostly in heavily doped or implanted samples, r²SCAN's mean miss was 2.55 eV (89%), with every sign right. Most of that miss is from two shifts in SiO₂ between forms of opposite charge, which it made about 2.5 times too large.", "known_error": "In our tests in r²SCAN, a cell about twice as large moved 35 shifts at 16 charged defects by a mean 0.02 eV (1.5% of their mean size) and at most 0.08, and 12 shifts at 6 neutral ones by a mean 0.04 eV (6%) and at most 0.15, at a deep defect in silicon. A cutoff of 600 eV with harder PAW files for the light elements moved 20 shifts by a mean 0.01 eV (0.7%). Like atoms' core levels in the perfect cells differ by up to 0.04 eV, and mostly by under 0.01, so a shift of under 0.1 eV means little. Searching 47 defects again, with three times the random moves, found a state that was over 0.1 eV lower at 5 of their 154 stable charges (3%), all in oxides.", "notes": ["A list of an atom's neighbours stops at twelve or fourteen, and may skip mere contacts, so more atoms can lie within its range of lengths.", "Mo's own line isn't given, as this defect is the reference for Mo's other forms in this crystal.", "With one k-point, atoms that should be alike beside a deep defect in silicon can differ in their places and shifts, and the most shifted of them is the one given. This host has shown the same error."], "lines": [{"line": "C 1s", "atom": "C2", "which": "the C whose bonds the defect changes most, or one of several such, which is on or near a site of its own, 1.8 Å from the nearest part of the defect", "neighbours_in_r²SCAN": "3 C at 1.47 to 1.62 Å and 1 Mo at 1.81 Å", "against": "the line of C in the perfect crystal", "shift_eV": {"r²SCAN": 1.11, "HSE06": 1.25, "PBEsol": 1.11}, "agreement_between_methods": "The three methods agree on the sign. They span 0.14 eV, or 12% of their mean size.", "parts_in_r²SCAN_eV": {"initial_state": 1.64, "screening": -0.53}, "alignment_and_images_included_in_r²SCAN_eV": 1.36, "reference_sites_in_r²SCAN": [{"neighbours": "4 C at 1.54 Å"}]}, {"line": "C 1s", "atom": "C7", "which": "of the C at and around the defect, the one with the largest initial-state shift, which is on or near a site of its own, 2.2 Å from the nearest part of the defect", "neighbours_in_r²SCAN": "4 C at 1.53 to 1.62 Å and 1 Mo at 2.17 Å", "against": "the line of C in the perfect crystal", "shift_eV": {"r²SCAN": 2.42, "HSE06": 2.53, "PBEsol": 2.41}, "agreement_between_methods": "The three methods agree on the sign. They span 0.12 eV, or 5% of their mean size.", "parts_in_r²SCAN_eV": {"initial_state": 2.73, "screening": -0.31}, "alignment_and_images_included_in_r²SCAN_eV": 1.35, "reference_sites_in_r²SCAN": [{"neighbours": "4 C at 1.54 Å"}]}], "structure_in_r²SCAN": {"shape": "One Mo lies 0.54 Å from a 4-fold site of C, with 12 C at 1.81 to 2.68 Å.", "largest_force_eV_per_Å": 0.03, "triplet_above_the_closed_shell_at_this_structure_and_k_point_eV": 1.57, "nearest_and_most_shifted_atoms": {"columns": "atom, x, y and z (Å from the defect's middle), and initial-state shift (eV; C 1s) from its own site in the perfect crystal, or for one of the defect's own atoms from its reference", "rows": ["Mo1 0.000 0.000 0.000 –", "C2 1.504 0.717 0.717 +1.64", "C3 -0.717 0.718 -1.504 +1.64", "C4 -0.717 -1.505 0.717 +1.64", "C5 1.215 -1.215 -1.215 +0.86", "C6 -1.513 1.513 -0.338 +2.73", "C7 0.338 1.513 1.513 +2.73", "C8 -1.513 -0.338 1.513 +2.73", "C9 -0.570 2.392 0.570 +2.33", "C10 -2.392 0.570 0.570 +2.33", "C11 -0.570 0.570 2.392 +2.33", "C12 0.314 1.526 -2.178 +1.71", "C13 -1.526 -0.314 -2.178 +1.71", "C14 2.178 1.526 -0.314 +1.72", "C15 -1.526 -2.178 -0.314 +1.71", "C16 2.178 -0.314 1.526 +1.72", "C17 -2.385 2.385 -1.238 +1.78", "C18 -2.385 -1.239 2.385 +1.78"]}, "primitive_cell_Å": ["0.0000 1.7799 -1.7799", "-1.7799 -1.7799 0.0000", "0.0000 1.7799 1.7799"], "supercell_matrix": [[-3, 0, 3], [-3, 0, -3], [-3, -6, -3]], "nearest_image_Å": 10.7}, "run_times": ["r²SCAN relaxation in VASP, with core levels and a triplet's single point (216 atoms): 382 s on 16 vCPUs (AMD EPYC).", "r²SCAN relaxation of the perfect cell in VASP, with core levels and Bader charges (216 atoms): 156 s on 16 vCPUs (AMD EPYC).", "r²SCAN single point in VASP, and its Bader charges in critic2 (216 atoms): 141 s on 16 vCPUs (AMD EPYC).", "r²SCAN single points without a core hole and with each, in VASP, from a semilocal warm-up, 2 runs (216 atoms): 201 to 262 s each on 16 vCPUs (AMD EPYC).", "HSE06 single point without a core hole, in VASP, from a semilocal warm-up, 2 runs (216 atoms): 372 to 385 s each on 16 vCPUs (AMD EPYC, Intel Xeon).", "HSE06 single point with a core hole, in VASP, from a semilocal warm-up, 3 runs (216 atoms): 319 to 421 s each on 16 vCPUs (AMD EPYC, Intel Xeon).", "PBEsol single points without a core hole and with each, in VASP, from a semilocal warm-up, 2 runs (216 atoms): 156 to 166 s each on 16 vCPUs (AMD EPYC).", "PBEsol single point without a core hole, in VASP, from a semilocal warm-up (216 atoms): 80 s on 16 vCPUs (AMD EPYC)."]}